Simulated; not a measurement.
{"formula": "Ba2SiO4", "space_group": "Pnma", "property": "the gap in a hybrid whose share of exact exchange follows the crystal's screening", "method": {"name": "a dielectric-dependent hybrid, starting from the crystal as relaxed in r²SCAN", "program": "dft", "run_in": "DD-r²SCANH with spin–orbit coupling", "in_general": "DD-r²SCANH is r²SCAN with a share 1/ε∞ of exact exchange at every range. Elements beyond Ni bring spin–orbit coupling, except beside some lanthanides. Zero-point motion, narrowing wide gaps by up to 1 eV, is omitted. Allowing for both, over 39 solids (Riemelmoser et al., 2026, Nat. Commun. 17, 8323) its mean error was 0.1 eV for gaps under 4.5 eV and 0.4 above. HSE06 rivals it only below 2 eV. The DFT code gives the permittivity and the levels, and our own scripts find the band edges among them.", "caveats": ["This hybrid has no fitted number, but its authors chose r²SCAN as its base by agreement with measured band gaps, and this crystal may have been among those compared."]}, "notes": ["The DFT code calculated the crystal as relaxed in r²SCAN, with no atom moved, in the dielectric-dependent hybrid DD-r²SCANH, which here is r²SCAN with 29.9% exact exchange at every range."], "structure": {"cell": {"a": 7.521, "b": 5.802, "c": 10.257}, "sites": [["Ba", "4c", 0.0086, 0.25, 0.1943], ["Ba", "4c", 0.3389, 0.25, 0.9155], ["Si", "4c", 0.272, 0.25, 0.5794], ["O", "4c", 0.194, 0.25, 0.4291], ["O", "4c", 0.4886, 0.25, 0.584], ["O", "8d", 0.1929, 0.0189, 0.6499]], "relaxed_in": "r²SCAN", "starting_structure": "a calculated one from the Materials Project"}, "values": {"band_gap_by_DD-r²SCANH_in_eV": 7.96, "excess_of_the_least_direct_gap_over_the_band_gap_by_DD-r²SCANH_in_eV": 0, "electronic_permittivity_by_r²SCAN": 3.35}, "notes_on_the_results": {"notes": ["That share is the inverse of the electronic permittivity, which by perturbation theory in r²SCAN is 3.35, the mean of the principal values 3.31, 3.31 and 3.42.", "Band gap in DD-r²SCANH, with spin–orbit coupling: 7.96 eV, direct, at Γ. Without the coupling the band gap is 7.95 eV. The change that the coupling makes was found on a coarser k-mesh."]}, "run_times": {"this_calculation": ["r²SCAN DFPT permittivity and Born charges with their ground state (28 atoms, 24 k-points, 32-point k-mesh for the field's response in a reduced basis): 4.6 min on 16 vCPUs (AMD EPYC).", "r²SCAN-based global hybrid single point with band energies, 2 runs (28 atoms, bands at 7 k-points): 4.3 min (18 k-points) and 4.6 min (12 k-points) on 16 vCPUs.", "r²SCAN+SOC single point with band energies (28 atoms, 18 k-points, with a search for the band edges over many further k-points): 21 min on 16 vCPUs (Intel Xeon).", "r²SCAN-based global hybrid+SOC single point (28 atoms, 12 k-points): 13 min on 16 vCPUs (AMD EPYC).", "Together these used 13 vCPU-hours."]}}